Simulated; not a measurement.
{"subject": "Segregation of S in place of Al to the Σ5 (310)[001] symmetric tilt boundary of IrAl (CsCl type)", "series": ["Guests in place of Al at the Σ5 (310)[001] symmetric tilt boundary of IrAl (CsCl type), in which the guest changes", "S in place of Al at the grain boundaries of IrAl (CsCl type), in which the boundary changes"], "method": "Plane-wave PAW r²SCAN, at a cutoff of 570 eV, with no spin–orbit coupling, zero-point energy or entropy. The periodic cell has 156 sites and one guest for every 0.85 nm² of the boundary, 9.0 Å from its images. Its size is fixed, and its second boundary, whose atoms are held, is 12.8 Å away. The learned potential PET-MAD proposed forms at the boundary from 45 starts. r²SCAN relaxed 5 of those forms, mostly the likeliest to be lowest. The perfect crystal, in a cell of 128 sites, was searched likewise. Throughout, the perfect crystal included, the guest replaces one Al atom. It may prefer another sort of site, which isn't compared here. A guest beside a vacancy wasn't tried, and a large one may lie lower there. Relaxations ran to 0.015 eV/Å, looser than the program's default, on 4 k-points with a Gaussian smearing of 0.25 eV. Each energy is a single point on 26 k-points, at a smearing of 0.15 eV, with a search for lower electronic states, extrapolated to no smearing. In those the program solves a few k-points and interpolates to the rest, which isn't its default, and the search's trials take a coarser mesh. The other cells' meshes are about as dense. The other methods are such single points on r²SCAN's lowest structures, scaled to their own volume of IrAl: PBEsol (330 eV, lengths × 0.9984) and RPBE (330 eV, lengths × 1.0128). Neighbours are an element's atoms up to 1.25 times as far as its nearest. A segregation energy is a form's energy less that of the guest's lowest form in the perfect crystal, so a negative one means that the boundary binds it. The perfect crystal's lowest form was also relaxed in r²SCAN in a cell of 432 sites. That changes its lowest energy by -0.26 eV in r²SCAN, and the segregation energies count from there. PBEsol and RPBE take r²SCAN's change. Whether the guest would dissolve or precipitate isn't tested.", "known_errors": "In our tests on 6 cases in conducting compounds, twice the area moved the lowest segregation energy by 0.03 eV on average (3% of the mean size, and at most 0.05 eV), and the change in the work of separation by 0.02 eV on average (2% of the mean size, and at most 0.03 eV). Harder searches on other potentials found a form over 0.05 eV lower, in the bulk or at the boundary, in 1 of 20 random cases, and on the faces in 1 of 20. The wider cells were of NiAl, RuAl and TiN, the searches were in those, ZrN and TaN, and neither had a silicide or an antisite. Perfect IrAl is barely stable against vacancies, and in r²SCAN slightly unstable. ", "lab_check": "Too few measurements could be compared to pass or fail our segregation energies in conducting compounds. Against the only one, a loosely measured free energy in NiAl, r²SCAN bound the guest too strongly, by 438% of the measured size.", "clean_boundary": {"method": "r²SCAN", "crystal": "CsCl type", "sigma": 5, "disorientation_deg": 36.87, "energy_J_m2": 1.369, "excess_volume_A": 0.5, "work_of_separation_J_m2": 3.67, "roomiest_hole_radius_A": 2.25, "roomiest_hole_radius_in_the_bulk_A": 1.67, "repeat_in_coincidence_cells": 1, "found_by": "A search of 1,011 trials on interatomic potentials, ranked by the learned PET-MAD, varied the grains' slide, the boundary's number of atoms and its repeat, at the crystal's composition. r²SCAN relaxed the lowest candidates, and this is the lowest of those that ended soundly, or the simplest that ties with it."}, "in_the_perfect_crystal": [{"form": "in place of Al", "r²SCAN": {"site_without_the_guest": {"neighbours": "8 Ir at a mean 2.59 Å and 6 Al at a mean 2.99 Å", "Voronoi_volume_A3": 13.4}, "guest_off_that_site_A": 0.44, "guest_to_neighbours_A": {"Ir": [2.38, 2.38, 2.38, 2.39, 2.91, 2.92, 2.92, 2.92], "Al": [2.63, 3.05, 3.05, 3.05, 3.05]}, "guest_Voronoi_volume_A3": 13.6, "largest_move_of_the_host_A": 0.08, "guest_Bader_charge_e": -0.39}}], "at_the_boundary": [{"form": "in place of Al, 0.7 Å from the plane", "such_places_per_nm2": 7.06, "r²SCAN": {"site_without_the_guest": {"neighbours": "6 Ir at a mean 2.57 Å and 6 Al at a mean 2.92 Å", "Voronoi_volume_A3": 14.5}, "guest_off_that_site_A": 1.39, "guest_to_neighbours_A": {"Al": [2.19, 2.28], "Ir": [2.26, 2.26]}, "guest_Voronoi_volume_A3": 16.0, "largest_move_of_the_host_A": 0.46, "guest_Bader_charge_e": -1.05, "segregation_energy_eV": -2.57}}, {"form": "in place of Al, on the plane (the roomiest site)", "such_places_per_nm2": 3.53, "r²SCAN": {"site_without_the_guest": {"neighbours": "8 Ir at a mean 2.72 Å and 6 Al at a mean 3.11 Å", "Voronoi_volume_A3": 15.9}, "guest_off_that_site_A": 0.69, "guest_to_neighbours_A": {"Ir": [2.34, 2.34, 2.34, 2.34], "Al": [3.09, 3.09, 3.16, 3.16, 3.67, 3.67, 3.71, 3.71]}, "guest_Voronoi_volume_A3": 16.0, "largest_move_of_the_host_A": 0.12, "guest_Bader_charge_e": -0.28, "segregation_energy_eV": -1.93}}, {"form": "off its site, 0.3 Å from the plane, with one Al site left empty 1.8 Å away", "such_places_per_nm2": 7.06, "r²SCAN": {"site_without_the_guest": {"neighbours": "8 Ir at a mean 2.65 Å and 5 Al at a mean 3.02 Å", "Voronoi_volume_A3": 14.6}, "guest_off_that_site_A": 1.76, "guest_to_neighbours_A": {"Ir": [2.23, 2.34, 2.35, 2.47, 2.62], "Al": [2.59, 3.1]}, "guest_Voronoi_volume_A3": 15.3, "largest_move_of_the_host_A": 0.41, "guest_Bader_charge_e": -0.52, "segregation_energy_eV": -1.46}}, {"form": "in place of Al, 3.1 Å from the plane (the tightest site)", "such_places_per_nm2": 7.06, "r²SCAN": {"site_without_the_guest": {"neighbours": "8 Ir at a mean 2.58 Å and 6 Al at a mean 3.03 Å", "Voronoi_volume_A3": 13.4}, "guest_off_that_site_A": 0.43, "guest_to_neighbours_A": {"Ir": [2.25, 2.25, 2.4, 2.4], "Al": [2.74, 3.06, 3.06, 3.1, 3.26, 3.35]}, "guest_Voronoi_volume_A3": 13.5, "largest_move_of_the_host_A": 0.17, "guest_Bader_charge_e": -0.28, "segregation_energy_eV": -0.72}}], "lowest_form": {"segregation_energy_eV": {"r²SCAN": -2.57, "PBEsol": -1.96, "RPBE": -2.05}, "agreement": "The methods agree on the sign. In r²SCAN, PBEsol and RPBE the boundary binds the guest. They span 0.61 eV, or 24% of the largest."}, "cohesion": {"method": "The cell is parted at the weakest cut that was found for the clean boundary (others may be as weak) by 13 Å of vacuum, with a dipole correction, and relaxed. The change in the work of separation is the guest's energy on the faces less that in its lowest form at the boundary (Rice and Wang's measure), so a positive one strengthens it and a negative one embrittles it. This is ideal brittle parting, with no plasticity, and it matters only as far as the guest gathers there. r²SCAN relaxed 3 of the potential's forms on the faces.", "lab_check": "Too few measurements could be compared to pass or fail our changes to cohesion in conducting compounds. r²SCAN had the right sign for 0 of 2 guests that mechanical tests find to strengthen NiAl's boundaries, or for 2 of 2 with the guest left where the cut finds it. No other compound was checked.", "with_the_guest_in_its_lowest_form_on_or_just_under_either_face": {"form": "0.8 Å beneath the outermost plane of a face that ends in Al, though open to the vacuum, with one Al site left empty 2.9 Å away", "r²SCAN": {"site_without_the_guest": {"neighbours": "4 Ir at a mean 2.51 Å and 3 Al at a mean 2.91 Å"}, "guest_off_that_site_A": 2.9, "guest_to_neighbours_A": {"Ir": [2.35, 2.35, 2.52, 2.53], "Al": [2.95, 3.15]}, "largest_move_of_the_host_A": 0.16, "guest_Bader_charge_e": -0.35, "change_in_work_function_eV": 0.12, "segregation_energy_eV": -4.49}, "change_in_work_of_separation_eV_per_guest": {"r²SCAN": -1.93, "PBEsol": -2.01, "RPBE": -1.88}, "at_this_coverage": {"r²SCAN": {"J_m2": -0.36, "percent_of_the_clean_work": -9.9}}, "agreement": "The methods agree on the sign. In r²SCAN, PBEsol and RPBE it lowers the work of separation of the boundary. They span 0.13 eV, or 6% of the largest."}, "with_the_guest_left_where_that_cut_finds_it": {"form": "in place of Al, in the outermost plane of a face that ends in Al", "r²SCAN": {"site_without_the_guest": {"neighbours": "4 Ir at a mean 2.51 Å and 3 Al at a mean 2.91 Å"}, "guest_to_neighbours_A": {"Ir": [2.4, 2.4, 2.52, 2.53], "Al": [2.87, 3.08, 3.08]}, "largest_move_of_the_host_A": 0.11, "guest_Bader_charge_e": -0.43, "change_in_work_function_eV": 0.03, "segregation_energy_eV": -4.19}, "change_in_work_of_separation_eV_per_guest": {"r²SCAN": -1.62, "PBEsol": -1.75, "RPBE": -1.61}, "at_this_coverage": {"r²SCAN": {"J_m2": -0.31, "percent_of_the_clean_work": -8.3}}, "agreement": "The methods agree on the sign. In r²SCAN, PBEsol and RPBE it lowers the work of this parting, which isn't the easiest. They span 0.14 eV, or 8% of the largest."}}, "structure": {"about": "The lowest form at the boundary, relaxed in r²SCAN, in Å, from the guest outwards. The boundary is normal to z.", "cell": [[8.981, 0.0, 0.0], [0.0, 9.467, 0.0], [0.0, 0.0, 25.613]], "atoms": "S 0.00 0.00 0.00; Al 0.00 -1.97 0.95; Ir -1.52 -0.63 -1.56; Ir 1.52 -0.63 -1.56; Al 0.01 1.39 1.81; Al -2.93 1.31 -0.60; Al 2.94 1.31 -0.60; Ir -1.52 -0.66 2.84; Ir 1.53 -0.66 2.84; Al 0.00 0.34 -3.34; Al -2.99 -1.63 0.71; Al 3.00 -1.62 0.71; Al 0.00 -2.60 -2.38; Ir -1.49 2.23 -2.40; Ir 1.49 2.23 -2.40; Ir -1.55 3.21 0.80; Ir 1.56 3.21 0.80; Al -2.97 1.26 1.99; Al 2.98 1.26 1.99; Ir -1.50 -3.45 -0.58; Ir 1.51 -3.45 -0.59; Al 0.00 4.00 -1.18; Ir -1.55 -3.49 2.06; Ir 1.56 -3.49 2.06; Al -3.02 0.30 -3.32; Al 3.02 0.30 -3.32; Al 0.00 -2.57 3.80; Al -3.00 -2.56 -2.37; Al 3.01 -2.56 -2.37; Ir -1.48 2.19 3.79; Ir 1.49 2.19 3.79; Al 0.00 0.24 4.68; Ir -4.49 -0.63 -1.36; Ir -1.51 -1.61 -4.29; Ir 1.51 -1.61 -4.29; Al 0.00 4.09 2.72; Al -2.98 4.09 -1.26; Al 2.98 4.09 -1.26; Al 0.00 3.14 -4.27; Ir -4.49 -0.66 2.80; Ir -4.48 3.02 0.72; Al -3.00 -2.56 3.82; Al 3.01 -2.56 3.82; Ir -4.49 2.23 -2.36; Ir -1.50 1.22 -5.23; Ir 1.50 1.22 -5.23; Al -2.99 0.23 4.71; Al 3.00 0.23 4.71; Ir -4.49 -3.44 -0.57; Al -3.03 4.06 2.73; Al 3.03 4.06 2.73; Ir -1.49 -4.46 -3.34; Ir 1.50 -4.46 -3.34; Ir -4.49 -3.45 2.02; Al -2.97 3.13 -4.25; Al 2.98 3.13 -4.25; Ir -1.49 -1.64 5.72; Ir 1.50 -1.64 5.72; Al 0.00 -0.68 -6.18; Ir -4.49 2.19 3.80; Al 0.00 -3.53 -5.20; Ir -4.49 -1.62 -4.30; Al 0.00 3.11 5.70; Ir -1.50 -4.49 4.78; Ir 1.50 -4.49 4.78; Ir -1.49 1.19 6.62; Ir 1.50 1.19 6.62; Al -2.99 -0.68 -6.19; Al 3.00 -0.68 -6.19; Al -2.99 -3.54 -5.20; Al 2.99 -3.54 -5.20; Ir -4.49 1.23 -5.21; Al -2.98 3.10 5.69; Al 2.99 3.10 5.69; Ir -4.49 -4.47 -3.34; Al 0.00 2.12 -7.12; Ir -4.49 -1.64 5.72; Al 0.00 -3.55 6.64; Ir -1.49 4.04 -6.20; Ir 1.50 4.04 -6.20; Al 0.00 -0.70 7.61; Ir -1.49 -2.60 -7.10; Ir 1.50 -2.60 -7.10; Ir -4.49 -4.49 4.78; Al -2.99 2.12 -7.12; Al 3.00 2.12 -7.12; Ir -4.49 1.19 6.61; Al -2.99 -3.55 6.64; Al 3.00 -3.55 6.64; Ir -1.50 0.25 -8.06; Ir 1.50 0.25 -8.06; Al -2.99 -0.70 7.61; Al 3.00 -0.70 7.61; Ir -4.49 4.03 -6.19; Ir -1.49 4.01 7.62; Ir 1.50 4.01 7.62; Al 0.00 2.10 8.53; Ir -4.49 -2.60 -7.10; Ir -1.49 -2.62 8.53; Ir 1.50 -2.62 8.54; Al 0.00 -1.67 -9.01; Ir -4.49 0.25 -8.05; Al 0.00 -4.48 -8.10; Al -2.99 2.10 8.53; Al 3.00 2.10 8.53; Ir -1.49 0.23 9.47; Ir 1.50 0.23 9.47; Ir -1.49 3.02 -9.02; Ir 1.50 3.02 -9.02; Al -2.99 -1.67 -9.01; Al 3.00 -1.67 -9.01; Ir -4.49 4.01 7.62; Al -2.99 -4.49 -8.10; Al 3.00 -4.48 -8.10; Ir -4.49 -2.62 8.53; Al 0.00 1.12 -10.14; Ir -4.49 0.23 9.47; Ir -4.49 3.02 -9.02; Al 0.00 -4.50 9.53; Al 0.00 -1.68 10.44; Al -2.99 1.12 -10.14; Al 3.00 1.12 -10.14; Ir -1.49 -3.59 -10.00; Ir 1.50 -3.58 -10.00; Ir -1.50 -0.81 -10.81; Ir 1.50 -0.81 -10.81; Al -2.99 -4.50 9.52; Al 3.00 -4.50 9.52; Ir -1.50 3.00 10.44; Ir 1.50 3.00 10.44; Al -2.99 -1.68 10.44; Al 3.00 -1.68 10.44; Al 0.00 3.97 -10.80; Ir -4.49 -3.59 -10.01; Al 0.00 1.12 11.56; Ir -4.49 -0.81 -10.81; Ir -4.49 3.00 10.44; Al -2.99 3.97 -10.80; Al 3.00 3.97 -10.80; Al -2.99 1.12 11.56; Al 3.00 1.12 11.56; Ir -1.49 -3.59 11.43; Ir 1.50 -3.59 11.43; Ir -1.50 -0.81 12.23; Ir 1.50 -0.81 12.23; Al 0.00 -2.67 -12.10; Ir -1.50 2.23 -12.10; Ir 1.50 2.23 -12.10; Al -2.99 -2.67 -12.10; Al 3.00 -2.67 -12.10; Ir -4.49 -3.59 11.43; Al 0.00 3.97 12.22; Ir -4.49 -0.81 12.23; Ir -4.49 2.23 -12.10; Al -2.99 3.97 12.22; Al 3.00 3.97 12.22"}, "run_times": ["relaxations with the learned potential PET-MAD, which propose the guest's sites, 3 runs (128 to 156 atoms): 57 to 143 s each on 16 vCPUs (AMD EPYC, Intel Xeon).", "r²SCAN relaxation, 11 runs (128 to 156 atoms): 80 to 1,002 s each on 8 vCPUs (AMD EPYC, Intel Xeon).", "r²SCAN single point, with a search for lower electronic states, in the DFT code, 4 runs (128 to 156 atoms): 34 to 75 s each on one H200.", "r²SCAN single point, with a search for lower electronic states, in the DFT code, 6 runs (128 to 156 atoms): 322 to 1,023 s each on 16 vCPUs (AMD EPYC).", "PBEsol stresses of the perfect crystal, for its lattice, in the DFT code (2 atoms): 8 s on 16 vCPUs (AMD EPYC).", "PBEsol single point, with a search for lower electronic states, in the DFT code, 2 runs (128 to 156 atoms): 114 to 258 s each on 16 vCPUs (AMD EPYC).", "PBEsol single point, with a search for lower electronic states, in the DFT code, 3 runs (128 to 156 atoms): 16 to 34 s each on one H200.", "RPBE stresses of the perfect crystal, for its lattice, in the DFT code (2 atoms): 8 s on 16 vCPUs (AMD EPYC).", "RPBE single point, with a search for lower electronic states, in the DFT code, 2 runs (128 to 156 atoms): 112 to 288 s each on 16 vCPUs (AMD EPYC).", "RPBE single point, with a search for lower electronic states, in the DFT code, 4 runs (128 to 156 atoms): 22 to 29 s each on one H200.", "r²SCAN relaxation (156 atoms): 204 s on 16 vCPUs (AMD EPYC).", "r²SCAN relaxation, 2 runs (156 atoms): 16 to 18 s each on one H200.", "r²SCAN relaxation, 5 runs (156 to 432 atoms): 15 to 50 s each on one H100.", "r²SCAN single point, with a search for lower electronic states, in the DFT code, 4 runs (128 to 432 atoms): 61 to 113 s each on one H100.", "PBEsol single point, with a search for lower electronic states, in the DFT code, 2 runs (156 atoms): 28 s each on one H100.", "RPBE single point, with a search for lower electronic states, in the DFT code (156 atoms): 25 s on one H100."]}